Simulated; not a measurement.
{"formula": "Rb2Ag3PaBr12", "space_group": "R-3m", "property": "Bader charges", "method": {"name": "r²SCAN+rVV10, with Bader's analysis of the density", "program": "our DFT code", "known_error": "In our tests on over 100 crystals, our DFT code's and VASP's mean charges of an element differed by 0.01 e in the median, and by about 0.3 e at most, in perchlorates, where our DFT code's match a calculation with all the electrons."}, "notes": ["Sites are numbered by element in the order of the structure's list, and are given only where an element's atoms differ by 0.05 e or more.", "A Bader charge is not an oxidation state: in a salt it's usually smaller, and in an alloy it also counts how the atoms share the space.", "Our own script averages the atoms' charges, and gives any maximum of the density on a bond between two like atoms of a non-metal or metalloid to those atoms.", "Electrons between the atoms, as in an electride, count as an atom's unless the density has a maximum there.", "The values leave out spin–orbit coupling.", "The remaining notes are on the crystal's structure and ground state.", "Few compounds of Pa have been made, so a missing competing phase is likelier than usual."], "caution": "The crystal's structure or ground state is in some doubt; see the notes after the results.", "structure": {"cell": {"a": 9.48, "c": 27.955}, "sites": [["Rb", "6c", 0, 0, 0.4261], ["Ag", "9d", 0.5, 0, 0.5], ["Pa", "3a", 0, 0, 0], ["Br", "18h", 0.136, 0.864, 0.945], ["Br", "18h", 0.1362, 0.8638, 0.1893]], "relaxed_in": "r²SCAN+rVV10", "starting_structure": "a calculated one from the Alexandria database"}, "values": {"mean_charges_e": {"Rb": 0.91, "Ag": 0.62, "Pa": 2.43, "Br": -0.51}, "charges_of_unlike_sites_e": {"Br1": -0.55, "Br2": -0.47}, "mean_basin_volumes_Å3": {"Rb": 31.4, "Ag": 19.2, "Pa": 18.9, "Br": 38.7}}, "ground_state": {"method": "r²SCAN+rVV10", "program": "our DFT code", "energy_above_hull_meV_per_atom": 94, "magnetic_order": "none"}, "notes_on_the_results": {"notes": ["The basins leave out 17% of the cell, where the density is under 0.001 electrons per bohr³.", "The remaining notes are on the crystal's structure and ground state.", "The crystal's strongest bonds, judged by their lengths, formed layers before its relaxation, and now form a three-dimensional network.", "The ground state's bands, in r²SCAN+rVV10, touch or overlap only slightly, and that functional can close a real gap."]}, "run_times": {"this_property": ["Our DFT code, r²SCAN+rVV10 single point with Bader charges (18 atoms, 4×4×4 k-mesh): 35 s on 16 vCPUs (Intel Xeon)."]}}